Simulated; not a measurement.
{"property": "XPS core-level shifts at a defect", "host": "Hf₀.₅Zr₀.₅O₂ in hafnia's polar orthorhombic form, with Hf and Zr in alternate (001) planes", "formula": "HfZrO4", "space_group": "Pc", "defect": "S on a site of O", "symbol": "S_O(0)", "charge": 0, "series": ["Core-level shifts of the host's atoms around a guest on a site of O in Hf₀.₅Zr₀.₅O₂ in hafnia's polar orthorhombic form, with Hf and Zr in alternate (001) planes"], "method": "Every value is calculated by DFT, and not measured, in the plane-wave PAW program VASP 6.6.1. The cell has 144 sites, on a lattice from r²SCAN in our DFT code, with one mean-value k-point, a cutoff of 410 eV and the PAW files Hf_sv_GW, O, S_GW and Zr_sv. The start is the lowest state of this charge in an earlier search of many sites, shapes and spins, in r²SCAN and HSE06. Its relaxation is in the meta-GGA r²SCAN, as a closed shell. That state's bonds, charges and core levels are used to choose at most three atoms, within 5.5 Å of the defect. On that structure, r²SCAN, the screened hybrid HSE06 and the GGA PBEsol give each one's binding energy as the difference of two total energies (ΔSCF), without and with a whole core hole. Its electron leaves the cell, the valence electrons relax, and the atoms and the other core electrons are held. The hole has no spin, and there is no spin–orbit coupling. Such an energy holds a constant of the PAW file, so only its shift is given, from a reference in the same supercell. Our own code aligns each cell with the perfect one by its far atoms' core levels, and takes out the potential of a charged defect's images, as Kumagai and Oba's point charges (Phys. Rev. B 89, 195205) in the crystal's calculated static permittivity. Bader charges are from critic2, with the smooth valence density summed in the whole density's basins, so they can differ from all-electron ones. The warm-ups start from neutral atoms' density, which in a charged cell draws a harmless warning from VASP's mixer (BRMIX).", "definitions": "A positive shift is to a higher binding energy. It's that between two peaks of one sample, with one Fermi level, in the limit of few defects. A defect that moves the Fermi level also moves all the peaks together, which isn't counted. A charged defect's own potential is counted, with no screening by free carriers or by a nearby defect of the other sign. The initial-state part is from the Kohn–Sham core level in the ground state, and the screening part is the rest, which is negative where the electrons screen the hole better than at the reference. The final state is the one that an SCF with a closed shell reached, and there are no satellites, widths or intensities. Few atoms lie beside a dilute defect, so a shift doesn't show that its peak could be seen. A small v is a vacancy.", "lab_check": "This method missed its lab check, whose mark was a mean miss of 25%. On 36 shifts of a host's atom with one or two known bonds changed, r²SCAN's mean miss was 0.63 eV, or 56% of the measured shifts' mean size (59% in HSE06 and 52% in PBEsol). Of the 34 that were measured at 0.3 eV or more, it gave 33 the right sign and 1 almost no shift, but it gave the smaller shift of Si–H in silicon the wrong sign. All are lines of O, C, Si, Ge or As, so no metal's line was checked, and none was measured at a lone defect in a bulk crystal. They are of the same bond at a surface, at an interface or in a film, where its strain, screening and charge differ. Our shift was too large in 13 of the 14 where our defect was charged (mostly O–H), and too small in 15 of the 22 where it was neutral. On 6 shifts between two forms of a guest, mostly in heavily doped or implanted samples, r²SCAN's mean miss was 2.55 eV (89%), with every sign right. Most of that miss is from two shifts in SiO₂ between forms of opposite charge, which it made about 2.5 times too large.", "known_error": "In our tests in r²SCAN, a cell about twice as large moved 35 shifts at 16 charged defects by a mean 0.02 eV (1.5% of their mean size) and at most 0.08, and 12 shifts at 6 neutral ones by a mean 0.04 eV (6%) and at most 0.15, at a deep defect in silicon. A cutoff of 600 eV with harder PAW files for the light elements moved 20 shifts by a mean 0.01 eV (0.7%). Like atoms' core levels in the perfect cells differ by up to 0.04 eV, and mostly by under 0.01, so a shift of under 0.1 eV means little. Searching 47 defects again, with three times the random moves, found a state that was over 0.1 eV lower at 5 of their 154 stable charges (3%), all in oxides.", "notes": ["S's own line isn't given, as this defect is the reference for S's other forms in this crystal.", "In our tests on a few gas molecules, this PAW file for Hf, with its frozen core, made Hf 4f shifts from the HfO₂ molecule's line about 0.3 eV (19%) larger than all-electron ΔSCF's in PySCF."], "lines": [{"line": "Hf 4f", "atom": "Hf2", "which": "the Hf whose bonds the defect changes most, or one of several such, which is on or near a site of its own, 2.4 Å from the nearest part of the defect", "neighbours_in_r²SCAN": "6 O at 2.06 to 2.24 Å and 1 S at 2.35 Å", "Bader_charge_in_r²SCAN_e": 2.53, "against": "the line of Hf in the perfect crystal", "shift_eV": {"r²SCAN": -0.4, "HSE06": -0.41, "PBEsol": -0.39}, "agreement_between_methods": "The three methods agree on the sign. They span 0.02 eV, or 5% of their mean size.", "parts_in_r²SCAN_eV": {"initial_state": -0.25, "screening": -0.15}, "alignment_and_images_included_in_r²SCAN_eV": 0.08, "reference_sites_in_r²SCAN": [{"neighbours": "7 O at 2.04 to 2.25 Å", "Bader_charge_e": 2.66}]}, {"line": "O 1s", "atom": "O19", "which": "of the O at and around the defect, the one with the largest initial-state shift, which is on or near a site of its own, 4.2 Å from the nearest part of the defect", "neighbours_in_r²SCAN": "2 Hf at 2.07 to 2.14 Å and 2 Zr at 2.20 to 2.29 Å", "Bader_charge_in_r²SCAN_e": -1.33, "against": "the line of O on the same kind of site in the perfect crystal", "shift_eV": {"r²SCAN": 0.23, "HSE06": 0.23, "PBEsol": 0.22}, "shift_from_the_mean_line_of_all_its_sites_eV": {"r²SCAN": 0.44, "HSE06": 0.47, "PBEsol": 0.44}, "agreement_between_methods": "The three methods agree on the sign. They span 0.01 eV, or 4% of their mean size.", "parts_in_r²SCAN_eV": {"initial_state": 0.21, "screening": 0.02}, "alignment_and_images_included_in_r²SCAN_eV": 0.08, "reference_sites_in_r²SCAN": [{"is_this_atom's": true, "share": 0.25, "neighbours": "2 Hf at 2.12 to 2.24 Å and 2 Zr at 2.15 to 2.26 Å", "Bader_charge_e": -1.34, "shift_from_the_mean_eV": 0.21}, {"share": 0.25, "neighbours": "2 Hf at 2.13 to 2.25 Å and 2 Zr at 2.13 to 2.26 Å", "Bader_charge_e": -1.34, "shift_from_the_mean_eV": 0.23}, {"share": 0.25, "neighbours": "2 Hf at 2.04 to 2.13 Å and 1 Zr at 2.17 Å", "Bader_charge_e": -1.32, "shift_from_the_mean_eV": -0.22}, {"share": 0.25, "neighbours": "2 Zr at 2.04 to 2.16 Å and 1 Hf at 2.13 Å", "Bader_charge_e": -1.32, "shift_from_the_mean_eV": -0.22}]}, {"line": "Zr 3d", "atom": "Zr4", "which": "the Zr whose bonds the defect changes most, or one of several such, which is on or near a site of its own, 2.5 Å from the nearest part of the defect", "neighbours_in_r²SCAN": "6 O at 2.03 to 2.34 Å and 1 S at 2.50 Å", "Bader_charge_in_r²SCAN_e": 2.58, "against": "the line of Zr in the perfect crystal", "shift_eV": {"r²SCAN": -0.38, "HSE06": -0.4, "PBEsol": -0.36}, "agreement_between_methods": "The three methods agree on the sign. They span 0.04 eV, or 11% of their mean size.", "parts_in_r²SCAN_eV": {"initial_state": -0.23, "screening": -0.15}, "alignment_and_images_included_in_r²SCAN_eV": 0.08, "reference_sites_in_r²SCAN": [{"neighbours": "7 O at 2.04 to 2.26 Å", "Bader_charge_e": 2.67}]}], "structure_in_r²SCAN": {"shape": "One S lies 0.39 Å from a 3-fold site of O, with 2 Hf at 2.35 to 2.40 Å, 2 Zr at 2.50 to 2.99 Å and 7 O at 2.61 to 2.98 Å. The site of O that holds S is of kind 3 of 4, which has 2 Hf at 2.04 to 2.14 Å and 1 Zr at 2.17 Å in the perfect crystal.", "largest_force_eV_per_Å": 0.03, "triplet_above_the_closed_shell_at_this_structure_and_k_point_eV": 4.0, "nearest_and_most_shifted_atoms": {"columns": "atom, x, y and z (Å from the defect's middle), Bader charge (e), and initial-state shift (eV; Hf 4f, O 1s and Zr 3d) from its own site in the perfect crystal, or for one of the defect's own atoms from its reference", "rows": ["S1 0.000 0.000 0.000 -1.10 –", "Hf2 0.810 2.146 0.511 +2.53 -0.25", "Hf3 -2.139 -0.989 0.454 +2.57 -0.14", "Zr4 0.385 -0.949 -2.276 +2.58 -0.23", "O5 -0.948 -2.270 -0.882 -1.34 -0.04", "O6 2.526 0.958 -0.229 -1.32 -0.04", "O7 1.779 -1.888 -0.926 -1.34 -0.07", "O8 -1.559 0.045 2.339 -1.31 -0.04", "O9 1.188 0.986 2.385 -1.32 -0.08", "O10 -0.798 -2.329 1.679 -1.34 -0.14", "O11 -2.869 0.760 -0.310 -1.33 +0.09", "Zr12 0.303 -0.814 2.866 +2.66 +0.15", "O13 -0.859 2.826 -0.813 -1.35 +0.11", "O14 1.907 -1.836 1.642 -1.34 +0.03", "O15 -1.404 0.109 -2.861 -1.32 +0.03", "O16 1.232 0.806 -2.862 -1.32 +0.00", "O17 1.821 3.326 -0.853 -1.34 +0.14", "O18 -3.592 -1.906 -0.823 -1.34 +0.15", "O19 1.998 3.317 1.740 -1.33 +0.21", "O20 -3.427 -1.905 1.734 -1.32 +0.16"]}, "primitive_cell_Å": ["0.0000 5.0511 0.0000", "-0.0077 0.0000 5.0781", "5.2654 0.0000 -0.0080"], "supercell_matrix": [[-2, 1, -1], [1, -2, -1], [-1, -2, 1]], "nearest_image_Å": 12.5}, "run_times": ["r²SCAN relaxation in VASP, with core levels and a triplet's single point (144 atoms): 811 s on 16 vCPUs (Intel Xeon).", "r²SCAN relaxation of the perfect cell in VASP, with core levels (144 atoms): 748 s on 16 vCPUs (AMD EPYC).", "r²SCAN single point in VASP, and its Bader charges in critic2, 2 runs (144 atoms): 243 to 346 s each on 16 vCPUs (AMD EPYC).", "r²SCAN single points without a core hole and with each, in VASP, from a semilocal warm-up, 4 runs (144 atoms): 438 to 1,071 s each on 16 vCPUs (AMD EPYC, Intel Xeon).", "HSE06 single point without a core hole, in VASP, from a semilocal warm-up, 2 runs (144 atoms): 1,276 to 1,308 s each on 16 vCPUs (AMD EPYC).", "HSE06 single point with a core hole, in VASP, from a semilocal warm-up, 9 runs (144 atoms): 885 to 1,908 s each on 16 vCPUs (AMD EPYC, Intel Xeon).", "PBEsol single points without a core hole and with each, in VASP, from a semilocal warm-up, 4 runs (144 atoms): 208 to 706 s each on 16 vCPUs (AMD EPYC).", "PBEsol single point without a core hole, in VASP, from a semilocal warm-up (144 atoms): 122 s on 16 vCPUs (AMD EPYC)."]}